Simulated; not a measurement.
{"series": "Capture at the levels of Au_Si–Cr_i in silicon", "what_changes": "the charge", "about": "These values are gathered from the members' own records, and the series may have further members that aren't given here. A pair of members is compared in the methods that have both. The methods disagree on it if two put it in opposite orders, each by more than any stated margin, and it's otherwise too close to tell if one is within that margin. Signs are counted likewise. A percentage is null where the mean size is within the margin. Agreement between methods doesn't show that they're right.", "quantities": [{"quantity": "the level above the valence band, in eV", "methods_and_checks": ["DFT, in supercells of 120 to 224 sites, with the screened hybrid HSE06, r²SCAN with 1/ε∞ of exact exchange (DD-r²SCAN), the middle-range hybrid HISS and plain r²SCAN. Each has its own band edges and its own curves, along the line between the two charges' minima. A small v is a vacancy. HSE06's levels passed their lab check, missing 55 measured ones, mostly in Si, Ge and GaN, by 0.13 eV on average (10% of the gap), while HISS's and r²SCAN's failed it. HSE06's differences within a host missed by 0.14 eV, nearly their own mean size, its only three in oxides were about 0.4 eV too shallow, and no gate oxide or silicon nitride was checked."], "members": [{"member": "(+1/0)", "note": "Its own record has further notes.", "HSE06": 0.24, "DD-r²SCAN": 0.26, "HISS": 0.37, "r²SCAN": 0.12}, {"member": "(0/-1)", "note": "It's outside the gap in r²SCAN.", "HSE06": 1.02, "DD-r²SCAN": 1.02, "HISS": 1.19, "r²SCAN": 0.83}], "agreement": {"margin": 0.03, "all methods": {"on_each_member's_sign": {"agree": 2, "disagree": 0}, "on_each_pair's_order": {"disagree": 0}}, "DD-r²SCAN against HSE06": {"on_each_member's_sign": {"agree": 2, "disagree": 0}, "on_each_pair's_order": {"disagree": 0}, "mean_difference": 0.01, "mean_absolute_difference_as_percent_of_the_mean_size": 1.6, "mean_absolute_difference_in_changes_between_members_as_percent_of_their_mean_size": 2.6}, "HISS against HSE06": {"on_each_member's_sign": {"agree": 2, "disagree": 0}, "on_each_pair's_order": {"disagree": 0}, "mean_difference": 0.15, "mean_absolute_difference_as_percent_of_the_mean_size": 23.8, "mean_absolute_difference_in_changes_between_members_as_percent_of_their_mean_size": 5.1}, "r²SCAN against HSE06": {"on_each_member's_sign": {"agree": 2, "disagree": 0}, "on_each_pair's_order": {"disagree": 0}, "mean_difference": -0.155, "mean_absolute_difference_as_percent_of_the_mean_size": 24.6, "mean_absolute_difference_in_changes_between_members_as_percent_of_their_mean_size": 9.0}}}, {"quantity": "the mean of the two charges' relaxation energies, in eV", "methods_and_checks": ["DFT, in supercells of 120 to 224 sites, with the screened hybrid HSE06, r²SCAN with 1/ε∞ of exact exchange (DD-r²SCAN), the middle-range hybrid HISS and plain r²SCAN. Each has its own band edges and its own curves, along the line between the two charges' minima. A small v is a vacancy. These missed their lab check: 20 in HSE06, mostly in GaN, were too large by 0.17 eV on average (53% of their mean), as an offset and not a factor, though changes within a host were good to 28%."], "members": [{"member": "(+1/0)", "note": "Its own record has further notes.", "HSE06": 0.08, "DD-r²SCAN": 0.07, "HISS": 0.09, "r²SCAN": 0.06}, {"member": "(0/-1)", "HSE06": 0.1, "DD-r²SCAN": 0.09, "HISS": 0.11, "r²SCAN": 0.06}], "agreement": {"margin": 0.03, "all methods": {"on_each_member's_sign": {"agree": 2, "disagree": 0}, "on_each_pair's_order": {"agree": 0, "disagree": 0}}, "DD-r²SCAN against HSE06": {"on_each_member's_sign": {"agree": 2, "disagree": 0}, "on_each_pair's_order": {"agree": 0, "disagree": 0}, "mean_difference": -0.01, "mean_absolute_difference_as_percent_of_the_mean_size": 11.1, "mean_absolute_difference_in_changes_between_members_as_percent_of_their_mean_size": null}, "HISS against HSE06": {"on_each_member's_sign": {"agree": 2, "disagree": 0}, "on_each_pair's_order": {"agree": 0, "disagree": 0}, "mean_difference": 0.01, "mean_absolute_difference_as_percent_of_the_mean_size": 11.1, "mean_absolute_difference_in_changes_between_members_as_percent_of_their_mean_size": null}, "r²SCAN against HSE06": {"on_each_member's_sign": {"agree": 2, "disagree": 0}, "on_each_pair's_order": {"agree": 0, "disagree": 0}, "mean_difference": -0.03, "mean_absolute_difference_as_percent_of_the_mean_size": 33.3, "mean_absolute_difference_in_changes_between_members_as_percent_of_their_mean_size": null}}}, {"quantity": "the classical barrier to capturing an electron, in eV, where the level is in the gap and the curves give one under 2.5", "methods_and_checks": ["DFT, in supercells of 120 to 224 sites, with the screened hybrid HSE06, r²SCAN with 1/ε∞ of exact exchange (DD-r²SCAN), the middle-range hybrid HISS and plain r²SCAN. Each has its own band edges and its own curves, along the line between the two charges' minima. A small v is a vacancy. These missed their lab check: half of 16 in HSE06 were 0.12 to 2.3 eV where the measured activation energy is under 0.09, so a high one doesn't show that the real capture is slow."], "members": [{"member": "(+1/0)", "note": "Its own record has further notes. HSE06's, DD-r²SCAN's, HISS's and r²SCAN's rest on an extended curve."}, {"member": "(0/-1)", "note": "HSE06's, DD-r²SCAN's and HISS's rest on an extended curve.", "HSE06": 0.0, "DD-r²SCAN": 0.01, "HISS": 0.04}]}, {"quantity": "the classical barrier to capturing a hole, in eV, where the level is in the gap and the curves give one under 2.5", "methods_and_checks": ["DFT, in supercells of 120 to 224 sites, with the screened hybrid HSE06, r²SCAN with 1/ε∞ of exact exchange (DD-r²SCAN), the middle-range hybrid HISS and plain r²SCAN. Each has its own band edges and its own curves, along the line between the two charges' minima. A small v is a vacancy. These missed their lab check: half of 16 in HSE06 were 0.12 to 2.3 eV where the measured activation energy is under 0.09, so a high one doesn't show that the real capture is slow."], "members": [{"member": "(+1/0)", "note": "Its own record has further notes. HISS's and r²SCAN's rest on an extended curve.", "HSE06": 0.09, "r²SCAN": 0.02}, {"member": "(0/-1)", "note": "HSE06's, DD-r²SCAN's and HISS's rest on an extended curve."}]}]}